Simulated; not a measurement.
{"formula": "VS4", "space_group": "C2/c", "property": "refractive index and optical absorption", "method": {"name": "r²SCAN+rVV10 by independent particles, moved to HSE06's gap, without excitons, local fields, phonons or spin–orbit coupling", "program": "dft", "known_error": "We have no test on magnets, and in our tests on 54 other crystals with direct gaps over 1.2 eV, it missed the refractive index measured below the gap by 3% on average."}, "notes": ["In a magnet one shift for all transitions is crude, and those within an ion's own shell, which colour many such crystals, are missing. Local fields would lower the index and the absorption most for light polarised perpendicular to its chains.", "HSE06 can open a false gap in a magnetic chalcogenide, pnictide or intermetallic compound of V, Cr, Fe, Co or Ni that is really a metal, or make a real gap far too wide: in one of our tests three times the measured one.", "The onsets share the error of HSE06's gap. In our tests on 44 magnetic insulators of 3d metals, HSE06 missed the measured gap, mostly an edge of absorption, by 0.7 eV on average, and was usually too wide.", "The remaining notes are on the crystal's structure and ground state.", "Without a U, the gap in r²SCAN+rVV10 of a compound with moments on an open d shell can be several times too narrow.", "r²SCAN+rVV10 can choose the wrong magnetic order, or give one to a crystal that really has none."], "structure": {"cell": {"a": 12.808, "b": 10.344, "c": 6.792, "beta": 110.87}, "sites": [["V", "8f", 0.1259, 0.2486, 0.3759], ["S", "8f", 0.0168, 0.3464, 0.0278], ["S", "8f", 0.0317, 0.1509, 0.0422], ["S", "8f", 0.2225, 0.2021, 0.7443], ["S", "8f", 0.247, 0.0687, 0.5467]], "relaxed_in": "r²SCAN+rVV10", "starting_structure": "a measured one from the Crystallography Open Database"}, "values": {"refractive_index_at_long_wavelengths": 2.54, "electronic_permittivity": 6.45, "refractive_index_at_589_nm": 2.72, "refractive_index_at_589_nm_by_polarisation": {"along b": 2.56, "at 12° from c": 2.65, "at 33° from a": 2.93}, "birefringence_at_long_wavelengths": 0.24, "birefringence_at_589_nm": 0.366, "abbe_number": null, "onset_of_direct_absorption_at_1_per_μm_eV": 2.74, "onset_above_band_gap_eV": 0.27, "onset_of_direct_absorption_at_10_per_μm_eV": 3.4, "direct_absorption_at_589_nm_per_μm": 0, "efficiency_of_an_ideal_solar_cell_0.5_μm_thick_by_direct_absorption_percent": 7.3}, "ground_state": {"method": "r²SCAN+rVV10", "program": "dft", "energy_above_hull_meV_per_atom": 0, "magnetic_order": "antiferromagnetic"}, "notes_on_the_results": {"notes": ["Every transition is moved up by 1.25 eV, which makes the least direct gap 2.63 eV, as in HSE06. The band gap in HSE06 is 2.47 eV, and without phonons nothing is absorbed between the two.", "The transition across r²SCAN+rVV10's least direct gap is forbidden or nearly so: its Kane energy 2|p|²/m is under 0.01 eV. The first transition at that point whose mean Kane energy is 1 eV or more lies 1.96 eV higher.", "Some polarisation reaches 1 per μm at 2.68 eV, and at 3.04 eV all of them do, a spread of 0.37 eV.", "Up to 10 eV, the mean ε₂, smoothed, has peaks of 9.4 at 5.6 eV and 6.2 at 6.6 eV.", "The mean index rises by 0.1804 from 656 to 486 nm, for an Abbe number of 9.5, which doesn't count, since the crystal absorbs at or near those wavelengths.", "Sunlight (AM1.5G) offers 6.6 mA/cm² above the band gap of 2.47 eV, of which a film 500 nm thick on a mirror, with no reflection at its front, absorbs 3.7. With only the radiative loss of a perfect absorber with that gap, a film's efficiency would be 7.3%."]}, "run_times": {"this_property": ["HSE06 single point with band energies (40 atoms, 12 k-points, bands at 3 k-points, spin-polarised): 13 min on 32 vCPUs (AMD EPYC).", "r²SCAN+rVV10 single point with independent-particle optics, 2 runs (40 atoms, 54 k-points, spin-polarised): 56 s (1 k-point for the optics, 96 empty bands) and 52 min (199 empty bands) on 16 vCPUs (AMD EPYC).", "Together these used 21 vCPU-hours."]}}